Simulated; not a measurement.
{"formula": "LiZnN", "space_group": "F-43m", "property": "surface energy and band edges", "of": {"face": "(3 1 1)", "terminations": ["Li, with N at 0.37 Å beneath it as cut", "Zn, with N at 0.37 Å beneath it as cut"]}, "method": {"name": "r²SCAN on a slab, with HSE06 for the band edges that are marked so", "program": "dft", "known_error": "We haven't tested such a face's values against measurement."}, "notes": ["The surface stress is rough: in our test on one face of a metal, it went from 0.8 to 1.9 N/m with the mesh and the thickness.", "The cut breaks 15.3 Li–N (2.11 Å) and 15.3 Zn–N (2.11 Å) bonds per nm², for the two new faces together.", "The slab's two sides differ, so its energy and stress are their means, and any pair of numbers is in the order of the terminations.", "The slab is bare and stoichiometric. A learned potential (PET-OMat) chose its cut and starting positions, from which r²SCAN relaxed it, with its middle held. A reconstruction may have been missed."], "caution": "Some of these results are doubtful; see the notes after them.", "structure": {"cell": {"a": 4.863}, "sites": [["Li", "4a", 0, 0, 0], ["Zn", "4b", 0.5, 0.5, 0.5], ["N", "4c", 0.25, 0.25, 0.25]], "relaxed_in": "r²SCAN", "starting_structure": "a measured one from the Crystallography Open Database", "slab": {"atoms": 42, "thickness_A": 20.5, "surface_cell": {"a": 3.44, "b": 5.96, "gamma": 106.8}}}, "values": {"mean_surface_energy_J_per_m2": 1.61, "ionisation_energy_eV": null, "electron_affinity_eV": null, "mean_tensile_surface_stress_averaged_over_directions_N_per_m": -0.6, "outer_atoms_move_out_from_slab_middle_A": [{"Li": -0.16}, {"Zn": -0.32}]}, "ground_state": {"method": "r²SCAN", "program": "dft", "energy_above_hull_meV_per_atom": 0, "magnetic_order": "none"}, "notes_on_the_results": {"notes": ["Once relaxed, the slab seems to have an electric field inside, which tilts its levels from one face to the other. So its levels are unreliable, and aren't given as values.", "Relaxing moves Li atoms by up to 1.8 Å, so the values are of a face that has rearranged, and may no longer end as it was cut.", "The slab has no gap, because its faces have states of their own or charge passes between them. Moments or a larger reconstruction could open a gap and lower the energy.", "Another cut of this face gives 1.69 J/m², as the mean of its two sides.", "The remaining notes are on the crystal's structure and ground state.", "Learned potentials relaxed some other structures of this formula and put them higher, and DFT didn't calculate them, so one may still be lower.", "At its size, the gap in r²SCAN is typically 20 to 40% too narrow, by our tests, and can be under half the real one."]}, "run_times": {"this_property": ["The learned potential PET-OMat, first guess at the structure, which DFT may not use (3 atoms): 8 s on 4 vCPUs (Intel Xeon).", "The learned potential PET-OMat, screening and relaxations of candidate slabs, 5 runs (at most 128 atoms): from 35 s (1 face) to 3.1 min (7 faces) on 16 vCPUs (AMD EPYC), summing to 7.5 min.", "r²SCAN single point, 11 runs: from 6 s (3 atoms, 324 k-points) to 2.9 min (3 atoms, 11,520 k-points) on 4 vCPUs (Intel Xeon), summing to 5.8 min.", "r²SCAN single point, 19 runs: from 7 s (30 atoms, 36 k-points, cell with vacuum) to 2.9 min (42 atoms, 256 k-points, cell with vacuum) on 16 vCPUs, summing to 16 min.", "r²SCAN relaxation in a fixed cell (27 atoms, 20 k-points, cell with vacuum, 6 steps): 22 s on 4 vCPUs (Intel Xeon 6975P-C).", "r²SCAN relaxation in a fixed cell, 7 runs (cell with vacuum): from 9 s (36 atoms, 35 k-points, 3 steps) to 2.7 min (84 atoms, 42 k-points, 9 steps) on 16 vCPUs (AMD EPYC), summing to 5.7 min.", "r²SCAN single point with band energies (36 atoms, 54 k-points, bands at 37 k-points, cell with vacuum): 25 s on 16 vCPUs (AMD EPYC).", "r²SCAN single point with band energies, 2 runs (3 atoms, bands at 1 k-point): 5 s (8×8×8 k-mesh) and 5 s (6×6×6 k-mesh) on 4 vCPUs (Intel Xeon).", "HSE06 single point (3 atoms, 8×8×8 k-mesh): 5 s on 16 vCPUs (Intel Xeon).", "HSE06 single point, 3 runs (cell with vacuum): from 30 s (27 atoms, 20 k-points) to 96 s (60 atoms, 12 k-points) on 16 vCPUs (AMD EPYC), summing to 3.0 min.", "Together these used 9.0 vCPU-hours.", "These runs were for 6 cuts of its faces together."]}}